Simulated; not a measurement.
{"formula": "Ni3RhPt2", "space_group": "P4/mmm", "property": "plasma frequency and Fermi velocity", "method": {"name": "r²SCAN", "program": "The DFT code and BoltzTraP2 26.3.1", "known_error": "In our tests on 28 metals, its plasma frequencies missed the measured ones by 13% in the median and were mostly too high, most of all in the magnets Fe and FeSn, at 1.7 and 2.6 times the measured."}, "notes": ["BoltzTraP2 interpolated the bands from 598 irreducible k-points. The sums over the Fermi surface are at 300 K, without spin–orbit coupling. The plasma frequency is Drude's, unscreened. All electrons are taken to have one mean free path λ, which isn't calculated. Correlations that make electrons heavier are left out.", "These are the figures of the magnetic order that is given, and can change much with that order.", "The remaining notes are on the crystal's structure and ground state.", "The magnetic orders were compared without spin–orbit coupling, which is strong on Rh, and can change which is lowest.", "r²SCAN can give a metal moments that are too large, or that the real one lacks, and can choose the wrong order."], "values": {"plasma_frequency_eV": 6.58, "rms_fermi_velocity_1e5_m_per_s": 4.85, "resistivity_times_mean_free_path_1e-16_ohm_m2": 6.4, "lowest_plasma_frequency_eV": 5.6, "highest_plasma_frequency_eV": 7.02, "resistivity_times_mean_free_path_along_best_axis_1e-16_ohm_m2": 5.46, "resistivity_times_mean_free_path_along_worst_axis_1e-16_ohm_m2": 9.82, "spin_polarisation_of_current_percent": 24}, "structure": {"cell": {"a": 2.682, "c": 10.769}, "sites": [["Ni", "1a", 0, 0, 0], ["Ni", "2g", 0, 0, 0.3375], ["Rh", "1d", 0.5, 0.5, 0.5], ["Pt", "2h", 0.5, 0.5, 0.1669]], "relaxed_in": "r²SCAN", "starting_structure": "a calculated one from the Alexandria database"}, "ground_state": {"method": "r²SCAN", "program": "dft", "energy_above_hull_meV_per_atom": 21, "magnetic_order": "ferromagnetic"}, "notes_on_the_results": {"notes": ["The plasma frequency is 7.02 eV in the ab plane and 5.60 along c, with a root mean square of 6.58.", "The resistivity times λ is 5.46 × 10⁻¹⁶ Ω m² in the ab plane and 9.82 along c, with a harmonic mean of 6.40.", "The mean plasma frequency is 5.17 eV for the majority spin and 4.06 eV for the minority spin, which add in squares. In these sums the two spins have 0.20 and 0.71 states per eV and atom, with root-mean-square velocities of 8.23 and 3.38 × 10⁵ m/s. With one relaxation time, the current's spin polarisation is 24%, in favour of the majority spin."]}, "run_times": {"this_property": ["r²SCAN single point with band energies (6 atoms, 1,176 k-points, bands at 98 k-points, spin-polarised): 34 s on 4 vCPUs (AMD EPYC).", "r²SCAN single point with band energies, 5 runs (6 atoms, 1,176 k-points, spin-polarised): from 14 s (bands at 299 k-points) to 24 s (bands at 320 k-points) on 16 vCPUs (AMD EPYC), summing to 89 s.", "BoltzTraP2, band interpolation and Boltzmann transport, 3 runs (6 atoms): from 44 s (22 bands, 98 irreducible k-points) to 58 s (24 bands, 255 irreducible k-points) on 4 vCPUs (Intel Xeon), summing to 2.6 min.", "Together these used 36 vCPU-minutes."]}}